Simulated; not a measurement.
{"formula": "AgP3O9", "space_group": "C222_1", "property": "refractive index and optical absorption", "method": {"name": "r²SCAN by independent particles, moved to HSE06's gap, without excitons, local fields, phonons or spin–orbit coupling", "program": "dft", "known_error": "We have no test on magnets, and in our tests on 54 other crystals with direct gaps over 1.2 eV, it missed the refractive index measured below the gap by 3% on average."}, "notes": ["The onsets share the error of HSE06's gap. We have no test on such magnets, and in our tests on 44 magnetic insulators of 3d metals HSE06 missed the measured gap by 0.7 eV on average.", "The remaining notes are on the crystal's structure and ground state.", "r²SCAN can choose the wrong magnetic order, or give one to a crystal that really has none."], "caution": "Some of these results are doubtful; see the notes after them.", "values": {"refractive_index_at_long_wavelengths": 2.69, "electronic_permittivity": 7.21, "refractive_index_at_589_nm": 1.64, "refractive_index_at_589_nm_by_polarisation": {"along a": 1.04, "along b": 1.22, "along c": 2.9}, "birefringence_at_long_wavelengths": 0.198, "birefringence_at_589_nm": 1.86, "abbe_number": null, "onset_of_direct_absorption_at_1_per_μm_eV": 1.62, "onset_above_band_gap_eV": 0.04, "onset_of_direct_absorption_at_10_per_μm_eV": 1.68, "direct_absorption_at_589_nm_per_μm": 53, "efficiency_of_an_ideal_solar_cell_0.5_μm_thick_by_direct_absorption_percent": 29.6}, "structure": {"cell": {"a": 9.382, "b": 9.817, "c": 6.907}, "sites": [["Ag", "4a", 0.2106, 0, 0], ["P", "4a", 0.7165, 0, 0], ["P", "8c", 0.0067, 0.2907, 0.4634], ["O", "4b", 0, 0.3503, 0.25], ["O", "8c", 0.0323, 0.1447, 0.0232], ["O", "8c", 0.1094, 0.3822, 0.9345], ["O", "8c", 0.1527, 0.325, 0.5403], ["O", "8c", 0.2023, 0.034, 0.6802]], "relaxed_in": "r²SCAN", "starting_structure": "a calculated one from the Alexandria database"}, "ground_state": {"method": "r²SCAN", "program": "dft", "energy_above_hull_meV_per_atom": 70, "magnetic_order": "antiferromagnetic"}, "notes_on_the_results": {"notes": ["Every transition is moved up by 0.96 eV, which makes the least direct gap 1.60 eV, as in HSE06. That is also its band gap, to within 0.02 eV.", "The transition across r²SCAN's least direct gap is weak: its Kane energy 2|p|²/m is 0.21 eV, as a mean over polarisations (0.00 along a, 0.53 along b and 0.09 along c). That is summed over the 2 transitions within about 0.03 eV of the lowest. The first transition at that point whose mean Kane energy is 1 eV or more lies 0.18 eV higher. But absorption is strong just above that gap, so the transition across the least direct gap doesn't describe the edge.", "The polarisations' onsets lie close together: their spread, from where one reaches 1 per μm to where all do, is 0.06 eV.", "Up to 9 eV, the mean ε₂, smoothed by 0.1 eV, has peaks of 26 at 1.8 eV, 0.48 at 4.8 eV and 0.47 at 5.5 eV.", "Light of 589 nm lies above the direct gap, so the index there is the real part of a complex one, which we haven't tested and which can change fast with the wavelength. The mean index doesn't rise from 656 nm to 486, where it is 3.67 and 1.20, so it has no Abbe number.", "Sunlight (AM1.5G) offers 26.2 mA/cm² above the band gap of 1.58 eV, of which a film 500 nm thick on a mirror, with no reflection at its front, absorbs 25.1. With only the radiative loss of a perfect absorber with that gap, a film's efficiency would be 29.6%. That is as uncertain as the absorption near the edge.", "The shift exceeds the gap that it corrects, so the strength of the absorption near the edge is uncertain. Where that absorption is strong, the index is uncertain too, even at long wavelengths. In a magnet one shift for all transitions is crude, and those within an ion's own shell, which colour many such crystals, are missing.", "The order of its spins splits polarisations that the given structure makes alike, so the spread of the onsets is unsure, and the birefringence may owe something to that order.", "The remaining notes are on the crystal's structure and ground state.", "Without a U, the gap in r²SCAN of a compound with moments on an open d shell can be several times too narrow."]}, "run_times": {"this_property": ["HSE06 single point with band energies (52 atoms, 16 k-points, bands at 6 k-points, spin-polarised): 1.7 min on 32 vCPUs (AMD EPYC).", "r²SCAN single point with independent-particle optics (52 atoms, 4×4×4 k-mesh, 318 bands, k·p interpolation between the k-points, spin-polarised): 4.3 min on 16 vCPUs (AMD EPYC).", "r²SCAN single point with independent-particle optics (52 atoms, 4×4×4 k-mesh, 1 k-point for the optics, 65 empty bands, spin-polarised): 1.7 min on 16 vCPUs (AMD EPYC).", "Together these used 2.5 vCPU-hours."]}}